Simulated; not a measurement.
{"formula": "Lu5Tl3", "space_group": "P6_3/mcm", "property": "Bader charges", "method": {"name": "r²SCAN, with Bader's analysis of the density", "program": "our DFT code", "known_error": "In our tests on over 100 crystals, our DFT code's and VASP's mean charges of an element differed by 0.01 e in the median, and by about 0.3 e at most, in perchlorates, where our DFT code's match a calculation with all the electrons."}, "notes": ["Sites are numbered by element in the order of the structure's list, and are given only where an element's atoms differ by 0.05 e or more.", "A Bader charge is not an oxidation state: in a salt it's usually smaller, and in an alloy it also counts how the atoms share the space.", "Our own script averages the atoms' charges, and gives any maximum of the density on a bond between two like atoms of a non-metal or metalloid to those atoms.", "Electrons between the atoms, as in an electride, count as an atom's unless the density has a maximum there.", "The values leave out spin–orbit coupling."], "caution": "The crystal's structure or ground state is in some doubt; see the notes after the results.", "structure": {"cell": {"a": 8.776, "c": 6.439}, "sites": [["Lu", "4d", "1/3", "2/3", 0], ["Lu", "6g", 0.2359, 0, 0.25], ["Tl", "6g", 0.599, 0, 0.25]], "relaxed_in": "r²SCAN", "starting_structure": "a calculated one from the Materials Project"}, "values": {"mean_charges_e": {"Lu": 1.3, "Tl": -2.16}, "charges_of_unlike_sites_e": {"Lu1": 1.43, "Lu2": 1.21}, "mean_basin_volumes_Å3": {"Lu": 19.9, "Tl": 38.4}}, "ground_state": {"method": "r²SCAN", "program": "our DFT code", "energy_above_hull_meV_per_atom": 0, "magnetic_order": "none"}, "notes_on_the_results": {"notes": ["The remaining notes are on the crystal's structure and ground state.", "Learned potentials relaxed some other structures of this formula and put them higher, and DFT didn't calculate them, so one may still be lower."]}, "run_times": {"this_property": ["Our DFT code, r²SCAN single point with Bader charges (16 atoms, 288 k-points): 90 s on 4 vCPUs (AMD EPYC)."]}}